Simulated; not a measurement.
{"formula": "SrMg30ZnO32", "space_group": "P4/mmm", "property": "orbital make-up of the electronic states", "method": {"name": "r²SCAN, with Löwdin's projections of the states", "program": "our DFT code", "known_error": "In our tests on 61 crystals, our DFT code and VASP agreed within 0.05 eV on a centre and 1 point on a share nine times in ten, but another choice of orbitals often changes a share by 10 to 60% of itself, and typically moves a centre by 0.1 eV, or by 0.3 for an early metal's d and 0.7 for a metal's p."}, "notes": ["Our DFT code projects the states on free atoms' orbitals, made orthogonal by Löwdin's method, and our own script averages over energy, so counts and shares are approximate.", "A shell's centre is the mean energy of the middle 80% of its filled states, over all its element's atoms, and its marks are the means around their 10% and 90% points. Its count includes its share of the bonds, so a formally empty shell has one too.", "What a shell has below the lowest energy that is counted, as in the 2s bands of N, O and F, is left out, so its count can be short.", "In our tests against measurement (in arXiv:1505.05245 and arXiv:2007.11150), r²SCAN put the d states of Zn and Cd 1.6 to 3.2 eV too high.", "Energies are from the valence-band top, and states are counted down to −12 eV, or −17 for Zn 3d. A shell may have gaps between its marks, so its centre is a mean and needn't be a level. Weight in a distant band can pull a mark far out, and the centre too.", "The shares of the highest filled and the lowest empty state are means over any states that are degenerate with them. Those within 0.3 eV can differ, since a flatter band nearby can outweigh that state.", "The empty d shell of Sr is projected on for the shares, and not for the counts.", "The d shell of Sr is wide enough to take in part of the neighbours' states, so its weight in the filled states can be too high.", "The remaining notes are on the crystal's structure and ground state.", "The gap in r²SCAN is typically 20 to 30% too narrow, by our tests."], "caution": "Some of these results are doubtful; see the notes after them.", "structure": {"cell": {"a": 8.511, "c": 8.476}, "sites": [["Sr", "1a", 0, 0, 0], ["Mg", "1c", 0.5, 0.5, 0], ["Mg", "1d", 0.5, 0.5, 0.5], ["Mg", "2e", 0, 0.5, 0.5], ["Mg", "2f", 0, 0.5, 0], ["Mg", "4j", 0.2551, 0.2551, 0], ["Mg", "4k", 0.2504, 0.2504, 0.5], ["Mg", "8s", 0.2561, 0, 0.2554], ["Mg", "8t", 0.2506, 0.5, 0.2507], ["Zn", "1b", 0, 0, 0.5], ["O", "2g", 0, 0, 0.2707], ["O", "2h", 0.5, 0.5, 0.2508], ["O", "4i", 0, 0.5, 0.2529], ["O", "4l", 0.2702, 0, 0], ["O", "4m", 0.2589, 0, 0.5], ["O", "4n", 0.2538, 0.5, 0], ["O", "4o", 0.2516, 0.5, 0.5], ["O", "8r", 0.2496, 0.2496, 0.2499]], "relaxed_in": "r²SCAN", "starting_structure": "a calculated one from the Materials Project"}, "values": {"filled_shells": {"Zn 3d": {"electrons_per_atom": 9.9, "centre_eV": -4.44, "lower_mark_eV": -5.3, "upper_mark_eV": -1.9}, "O 2p": {"electrons_per_atom": 5.5, "centre_eV": -2.5, "lower_mark_eV": -4.5, "upper_mark_eV": -1.2}}, "shares_within_0.3_eV_of_the_valence_band_top_percent": {"O 2p": 74, "Zn 3d": 20, "Sr 4d": 1, "the rest": 5}, "shares_within_0.3_eV_of_the_conduction_band_bottom_percent": {"O 2p": 4, "the rest": 96}, "shares_of_the_highest_filled_state_percent": {"O 2p": 75, "Zn 3d": 20, "the rest": 5}, "shares_of_the_lowest_empty_state_percent": {"O 2p": 1, "the rest": 99}}, "ground_state": {"method": "r²SCAN", "program": "our DFT code", "energy_above_hull_meV_per_atom": 46, "magnetic_order": "none"}, "notes_on_the_results": {"notes": ["The rest of the states lies in shells that aren't named, such as most elements' outer s, or in no orbital, as between the atoms. At the conduction-band bottom it is so large that the named shells are a poor description. Most metals' empty p shells aren't projected on, so their neighbours' counts and shares take in part of that weight."]}, "run_times": {"this_property": ["Our DFT code, r²SCAN single point with density of states, 2 runs (64 atoms, 3×3×3 k-mesh, 7×7×7 k-mesh for the density of states): 1.8 to 2.1 min each on 16 vCPUs (Intel Xeon).", "Of these, the runs added for the analysis of the shells (methods run: r²SCAN) used 28 vCPU-minutes.", "Of these, the runs added for the analysis of the band edges (methods run: r²SCAN) used 34 vCPU-minutes.", "A calculation may also rest on runs that weren't added for it."]}}